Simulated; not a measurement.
{"formula": "Na2HBO2", "space_group": "Cmcm", "property": "electric field gradients and quadrupole couplings", "method": {"name": "r²SCAN", "program": "dft", "known_error": "In our tests on 74 crystals, 83 quadrupole couplings of various elements lay typically 10% from the measured ones, and within 25% four times in five, though small ones can be far off."}, "notes": ["The gradients are for atoms at rest. Vzz is the tensor's principal value of largest size. A coupling is the size of eQVzz/h, for the isotope's tabulated quadrupole moment Q (Stone, IAEA, INDC(NDS)-0833, 2021).", "Our tests had no ²H. Where water or a CH₃, NH₃ or NH₄ group turns, a measured coupling is an average, and can be far smaller.", "The remaining notes are on the crystal's structure and ground state.", "The gap in r²SCAN is typically 20 to 30% too narrow, by our tests."], "values": {"sites": {"Na": {"Vzz_1e21_V_per_m2": 0.58, "asymmetry": 0.76, "isotope": "23Na", "quadrupole_coupling_size_MHz": 1.46, "highest_NQR_line_MHz": 0.794}, "H": {"Vzz_1e21_V_per_m2": 1.71, "asymmetry": 0.09, "isotope": "2H", "quadrupole_coupling_size_MHz": 0.118, "highest_NQR_line_MHz": 0.091}, "B": {"Vzz_1e21_V_per_m2": 2.9, "asymmetry": 0.41, "Vzz_axis": "along c", "isotope": "11B", "quadrupole_coupling_size_MHz": 2.84, "highest_NQR_line_MHz": 1.46}, "O": {"Vzz_1e21_V_per_m2": -6.29, "asymmetry": 0.32, "isotope": "17O", "quadrupole_coupling_size_MHz": 3.89, "highest_NQR_line_MHz": 1.15}}}, "structure": {"cell": {"a": 10.089, "b": 5.584, "c": 4.825}, "sites": [["Na", "8g", 0.1592, 0.1859, 0.25], ["H", "4c", 0, 0.4522, 0.25], ["B", "4c", 0, 0.6762, 0.25], ["O", "8g", 0.1209, 0.7793, 0.25]], "relaxed_in": "r²SCAN", "starting_structure": "a calculated one from the Alexandria database"}, "ground_state": {"method": "r²SCAN", "program": "dft", "energy_above_hull_meV_per_atom": 72, "magnetic_order": "none"}, "notes_on_the_results": {"notes": ["By Löwdin's projections, B's p orbital along the axis of Vzz holds 0.55 electrons, and the two across it 0.72 each on average. These counts move charge from anions to cations, so they compare only between sites with like neighbours, and to about 0.03 electron. In our tests an imbalance of under 0.2 electron followed the gradient poorly."]}, "run_times": {"this_property": ["r²SCAN single point with electric field gradients (12 atoms, 300 k-points): 9 s on 4 vCPUs (Intel Xeon).", "r²SCAN single point (12 atoms, 300 k-points): 13 s on 4 vCPUs (Intel Xeon).", "Together these used 88 vCPU-seconds."]}}